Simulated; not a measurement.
{"formula": "Eu3Ga2", "space_group": "C2/c", "property": "orbital make-up of the electronic states", "method": {"name": "r²SCAN, with Löwdin's projections of the states", "program": "our DFT code", "known_error": "In our tests on 61 crystals, our DFT code and VASP agreed within 0.05 eV on a centre and 1 point on a share nine times in ten, but another choice of orbitals often changes a share by 10 to 60% of itself, and typically moves a centre by 0.1 eV, or by 0.3 for an early metal's d and 0.7 for a metal's p."}, "notes": ["Our DFT code projects the states on free atoms' orbitals, made orthogonal by Löwdin's method, and our own script averages over energy, so counts and shares are approximate.", "A shell's centre is the mean energy of the middle 80% of its filled states, over all its element's atoms, and its marks are the means around their 10% and 90% points. Its count includes its share of the bonds, so a formally empty shell has one too.", "Energies are from the Fermi level, and states are counted down to −12 eV, or −17 for Eu 5d, Ga 4s and Ga 4p. A shell may have gaps between its marks, so its centre is a mean and needn't be a level. Weight in a distant band can pull a mark far out, and the centre too.", "Densities of states are of both spins, and are converged to about 5%, except beside narrow peaks and in dips. Those at the Fermi level are averaged over about 0.1 eV, so beside a steep edge they take in its tail.", "The rest of the states lies in shells that aren't named, such as most elements' outer s, or in no orbital, as between the atoms. Most metals' empty p shells aren't projected on, so their neighbours' counts and shares take in part of that weight.", "The d shell of Eu is wide enough to take in part of the neighbours' states, so its weight in the filled states and at the Fermi level can be too high.", "These states are calculated without spin–orbit coupling, which would split Eu 4f.", "The remaining notes are on the crystal's structure and ground state.", "r²SCAN puts Eu's filled 4f levels too high, which narrows the gap of a compound of divalent Eu or closes it, and its volume can be 5% too small.", "r²SCAN can choose the wrong magnetic order in a metal."], "caution": "The crystal's structure or ground state is in some doubt; see the notes after the results.", "values": {"filled_shells": {"Eu 5d": {"electrons_per_atom": 1.5, "centre_eV": -1.7, "lower_mark_eV": -5.7, "upper_mark_eV": -0.3}, "Eu 4f": {"electrons_per_atom": 6.8, "centre_eV": -0.46, "lower_mark_eV": -0.6, "upper_mark_eV": -0.3}, "Ga 4s": {"electrons_per_atom": 1.1, "centre_eV": -5.91, "lower_mark_eV": -7.3, "upper_mark_eV": -3.8}, "Ga 4p": {"electrons_per_atom": 2.2, "centre_eV": -1.39, "lower_mark_eV": -4.1, "upper_mark_eV": -0.3}}, "states_at_the_fermi_level_per_eV_per_atom": 0.84, "mean_states_per_eV_per_atom_in_ranges_from_the_fermi_level": {"−1.5 to 0 eV": 3.5, "−0.3 to 0 eV": 1.71, "0 to 0.3 eV": 0.7, "0 to 1.5 eV": 0.72}, "shares_at_the_fermi_level_percent": {"Eu 5d": 38, "Eu 4f": 32, "Ga 4p": 25, "Ga 4s": 1, "the rest": 5}, "states_at_the_fermi_level_per_eV_per_atom_of_its_element": {"Eu 5d": 0.53, "Eu 4f": 0.44, "Ga 4s": 0.014, "Ga 4p": 0.53}}, "structure": {"cell": {"a": 8.487, "b": 8.438, "c": 8.414, "beta": 109.12}, "sites": [["Eu", "4e", 0, 0.1713, 0.25], ["Eu", "8f", 0.1981, 0.4619, 0.9656], ["Ga", "8f", 0.0944, 0.2062, 0.6607]], "relaxed_in": "r²SCAN", "starting_structure": "a measured one from the Crystallography Open Database"}, "ground_state": {"method": "r²SCAN", "program": "our DFT code", "energy_above_hull_meV_per_atom": 0, "magnetic_order": "antiferromagnetic"}, "notes_on_the_results": {"notes": ["Within 1.5 eV of the Fermi level the density of states, per eV and atom and averaged over about 0.1 eV, is highest (13.44) at −0.45 eV. It stays above half of that from −0.62 to −0.33 eV. Within 1.5 eV of the Fermi level it is lowest (0.62) at +0.95 eV.", "The remaining notes are on the crystal's structure and ground state.", "Its volume ends 6% smaller than in the measured structure from which it began, which is beyond the usual error.", "Learned potentials relaxed some other structures of this formula and put them higher, and DFT didn't calculate them, so one may still be lower.", "In its magnetic order, a distortion strains the crystal by up to 0.5% and shifts atoms by up to 0.02 Å, which is averaged out in the structure that is given."]}, "run_times": {"this_property": ["Our DFT code, r²SCAN single point with density of states (20 atoms, 90 k-points, 648-point k-mesh for the density of states, spin-polarised): 6.4 min on 16 vCPUs (AMD EPYC)."]}}